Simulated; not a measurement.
{"formula": "Sr2Au3Ga", "space_group": "Fmmm", "property": "orbital make-up of the electronic states", "method": {"name": "r²SCAN, with Löwdin's projections of the states", "program": "our DFT code", "known_error": "In our tests on 61 crystals, our DFT code and VASP agreed within 0.05 eV on a centre and 1 point on a share nine times in ten, but another choice of orbitals often changes a share by 10 to 60% of itself, and typically moves a centre by 0.1 eV, or by 0.3 for an early metal's d and 0.7 for a metal's p."}, "notes": ["Our DFT code projects the states on free atoms' orbitals, made orthogonal by Löwdin's method, and our own script averages over energy, so counts and shares are approximate.", "A shell's centre is the mean energy of the middle 80% of its filled states, over all its element's atoms, and its marks are the means around their 10% and 90% points. Its count includes its share of the bonds, so a formally empty shell has one too.", "Energies are from the Fermi level, and states are counted down to −12 eV, or −17 for Ga 4s and Ga 4p. A shell may have gaps between its marks, so its centre is a mean and needn't be a level. Weight in a distant band can pull a mark far out, and the centre too.", "Densities of states are of both spins, and are converged to about 5%, except beside narrow peaks and in dips. Those at the Fermi level are averaged over about 0.1 eV, so beside a steep edge they take in its tail.", "The rest of the states lies in shells that aren't named, such as most elements' outer s, or in no orbital, as between the atoms. Most metals' empty p shells aren't projected on, so their neighbours' counts and shares take in part of that weight.", "The empty d shell of Sr is projected on for the shares, and not for the counts.", "The d shell of Sr is wide enough to take in part of the neighbours' states, so its weight at the Fermi level can be too high.", "These states are calculated without spin–orbit coupling, which would split Au 5d."], "values": {"filled_shells": {"Au 5d": {"electrons_per_atom": 9.8, "centre_eV": -4.6, "lower_mark_eV": -5.6, "upper_mark_eV": -3.5}, "Ga 4s": {"electrons_per_atom": 1.6, "centre_eV": -6.24, "lower_mark_eV": -8.0, "upper_mark_eV": -1.5}, "Ga 4p": {"electrons_per_atom": 2.7, "centre_eV": -2.38, "lower_mark_eV": -5.4, "upper_mark_eV": -0.2}}, "states_at_the_fermi_level_per_eV_per_atom": 0.57, "mean_states_per_eV_per_atom_in_ranges_from_the_fermi_level": {"−1.5 to 0 eV": 0.36, "−0.3 to 0 eV": 0.54, "0 to 0.3 eV": 0.54, "0 to 1.5 eV": 0.51}, "shares_at_the_fermi_level_percent": {"Ga 4p": 37, "Sr 4d": 30, "Au 5d": 7, "Ga 4s": 2, "the rest": 24}, "states_at_the_fermi_level_per_eV_per_atom_of_its_element": {"Sr 4d": 0.52, "Au 5d": 0.084, "Ga 4s": 0.059, "Ga 4p": 1.27}}, "structure": {"cell": {"a": 8.229, "b": 9.273, "c": 15.981}, "sites": [["Sr", "8f", 0.25, 0.25, 0.25], ["Sr", "8g", 0.2412, 0, 0], ["Au", "8i", 0, 0, 0.1733], ["Au", "16m", 0, 0.2374, 0.4132], ["Ga", "8i", 0, 0, 0.333]], "relaxed_in": "r²SCAN", "starting_structure": "a calculated one from the Alexandria database"}, "ground_state": {"method": "r²SCAN", "program": "our DFT code", "energy_above_hull_meV_per_atom": 16, "magnetic_order": "none"}, "notes_on_the_results": {"notes": ["Within 1.5 eV of the Fermi level the density of states, per eV and atom and averaged over about 0.1 eV, is highest (0.65) at +1.00 eV. Within 1.5 eV of the Fermi level it is lowest (0.23) at the lower end of that range.", "The remaining notes are on the crystal's structure and ground state.", "Another structure of this formula, one from Alexandria in space group Pmm2, lies 11 meV per atom below the crystal."]}, "run_times": {"this_property": ["Our DFT code, r²SCAN single point with density of states, 2 runs (12 atoms, 6×6×6 k-mesh, 12×12×12 k-mesh for the density of states): 40 to 49 s each on 16 vCPUs (AMD EPYC).", "Of these, the runs added for the analysis of the shells (methods run: r²SCAN) used 13 vCPU-minutes.", "Of these, the runs added for the analysis of the Fermi level (methods run: r²SCAN) used 11 vCPU-minutes.", "A calculation may also rest on runs that weren't added for it."]}}